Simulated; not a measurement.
{"formula": "Sr5Cr2N6", "space_group": "C2/c", "property": "magnetic ground state among collinear orders", "method": {"name": "r²SCAN", "program": "dft", "known_error": "On insulators without a U in our tests, it told rightly whether a magnet has a net moment or is an antiferromagnet in 124 of 135, missed measured ordered moments by 0.4 μB on average, and gave an order to 9 of 22 that really have none. Its competing phases and elements may have used any of our builds. Put on one zero, their energies agreed within 0.13 meV per atom in nine of ten, but about one magnetic run in fifty ended in another state."}, "notes": ["The moments are spins alone, and a site's is that within a sphere whose radius is about 0.4 of its atom's shortest bond.", "A label such as N1 counts that element's sites, in the structure's order."], "caution": "Some of these results are doubtful; see the notes after them.", "values": {"magnetic_order": "antiferromagnetic", "kind_of_order_is_decided_in_this_method": true, "net_moment_μB_per_formula_unit": 0.0, "site_moments_μB": {"Cr": [0.92, -0.92], "N1": [0.05, -0.05]}, "list_of_orders": [{"order": "spins opposed in all of the Cr–Cr pairs at 2.39 Å, all at 5.43 Å, all at 5.63 Å and none at 5.94 Å", "energy_meV_per_magnetic_atom": -43}, {"order": "the ground state's order (spins opposed in all of the Cr–Cr pairs at 2.39 Å, all at 5.43 Å, all at 5.63 Å and all at 5.94 Å)", "energy_meV_per_magnetic_atom": -41}, {"order": "spins opposed in all of the Cr–Cr pairs at 2.39 Å, none at 5.43 Å, half at 5.63 Å and 1/3 at 5.94 Å", "energy_meV_per_magnetic_atom": -39}, {"order": "spins opposed in all of the Cr–Cr pairs at 2.39 Å, all at 5.43 Å, none at 5.63 Å and 1/3 at 5.94 Å", "energy_meV_per_magnetic_atom": -37}, {"order": "parallel spins (0.5 μB on Cr)", "energy_meV_per_magnetic_atom": 0}]}, "structure": {"cell": {"a": 10.252, "b": 6.514, "c": 13.527, "beta": 101.35}, "sites": [["Sr", "4e", 0, 0.1128, 0.25], ["Sr", "8f", 0.0684, 0.2348, 0.9969], ["Sr", "8f", 0.1583, 0.4159, 0.7161], ["Cr", "8f", 0.2246, 0.3628, 0.4277], ["N", "8f", 0.0636, 0.4477, 0.3724], ["N", "8f", 0.1509, 0.0483, 0.6427], ["N", "8f", 0.2234, 0.0668, 0.436]], "relaxed_in": "r²SCAN", "starting_structure": "a calculated one from the Materials Project"}, "ground_state": {"method": "r²SCAN", "program": "dft", "energy_above_hull_meV_per_atom": 67}, "notes_on_the_results": {"notes": ["By their coarse meshes of k-points, the list's energies can be several meV off.", "Spins are opposed in all of the Cr–Cr pairs at 2.42 Å. The spins form alternating (001) layers, 1.9 to 4.7 Å apart.", "This is the lowest state found from 17 collinear starts. The list's distances and energies, per Cr, are from rougher runs with fewer k-points, on the structure relaxed from parallel spins. With the two compared states relaxed and with the full k-points, this state lies 72 meV per Cr below parallel spins. The order that is lowest in the list ends 2.7 meV per Cr above this one. The list leaves out further states, from −36 up.", "Calculated moments can open a gap as narrow as this crystal's in one that is really a metal, as r²SCAN's do in TaSe₂, though a real gap may also be wider."]}}